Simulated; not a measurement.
{"formula": "AgZnAl2", "space_group": "C2/m", "property": "plasma frequency and Fermi velocity", "method": {"name": "r²SCAN", "program": "The DFT code and BoltzTraP2 26.3.1", "known_error": "In our tests on 28 metals, its plasma frequencies missed the measured ones by 13% in the median and were mostly too high, most of all in the magnets Fe and FeSn, at 1.7 and 2.6 times the measured."}, "notes": ["BoltzTraP2 interpolated the bands from 7082 irreducible k-points. The sums over the Fermi surface are at 300 K, without spin–orbit coupling. The plasma frequency is Drude's, unscreened. All electrons are taken to have one mean free path λ, which isn't calculated. Correlations that make electrons heavier are left out."], "caution": "The crystal's structure or ground state is in some doubt; see the notes after the results.", "structure": {"cell": {"a": 8.842, "b": 2.938, "c": 4.996, "beta": 100.69}, "sites": [["Ag", "2a", 0, 0, 0], ["Zn", "2d", 0, 0.5, 0.5], ["Al", "4i", 0.2484, 0, 0.7453]], "relaxed_in": "r²SCAN", "starting_structure": "a calculated one from the Alexandria database"}, "values": {"plasma_frequency_eV": 8.57, "rms_fermi_velocity_1e5_m_per_s": 12.5, "resistivity_times_mean_free_path_1e-16_ohm_m2": 8.74, "lowest_plasma_frequency_eV": 6.96, "highest_plasma_frequency_eV": 9.34, "resistivity_times_mean_free_path_along_best_axis_1e-16_ohm_m2": 7.49, "resistivity_times_mean_free_path_along_worst_axis_1e-16_ohm_m2": 12.4}, "ground_state": {"method": "r²SCAN", "program": "dft", "energy_above_hull_meV_per_atom": 43, "magnetic_order": "none"}, "notes_on_the_results": {"notes": ["The plasma frequency is 9.34 eV along b, 9.20 at 4° from c and 6.96 at 4° from the normal to the bc plane, with a root mean square of 8.57. On their own k-mesh, these sums have 0.29 states per eV and atom at the Fermi level.", "The resistivity times λ is 7.49 × 10⁻¹⁶ Ω m² along b, 7.72 at 4° from c and 12.4 at 4° from the normal to the bc plane, with a harmonic mean of 8.74.", "The remaining notes are on the crystal's structure and ground state.", "Another structure of this formula, one from Alexandria in space group R-3m, lies 13 meV per atom below the crystal."]}, "run_times": {"this_property": ["r²SCAN single point with band energies, 4 runs (4 atoms, 800 k-points): from 10 s (bands at 348 k-points) to 28 s (bands at 320 k-points) on 4 vCPUs (Intel Xeon), summing to 65 s.", "r²SCAN single point with band energies, 7 runs (4 atoms, 800 k-points): from 5 s (bands at 914 k-points) to 9 s (bands at 1,770 k-points) on 16 vCPUs (Intel Xeon), summing to 50 s.", "BoltzTraP2, band interpolation and Boltzmann transport, 3 runs (4 atoms, 3 bands): from 5 s (348 irreducible k-points) to 27 s (2,471 irreducible k-points) on 4 vCPUs (AMD EPYC), summing to 38 s.", "BoltzTraP2, band interpolation and Boltzmann transport (4 atoms, 3 bands, 7,082 irreducible k-points): 1.8 min on 32 vCPUs (AMD EPYC).", "Together these used 78 vCPU-minutes."]}}